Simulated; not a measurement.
{"formula": "CrB2", "space_group": "P6/mmm", "property": "sound speeds, the Debye temperature, and rough estimates of the thermal conductivity", "method": {"name": "Christoffel's equation for sound, starting from the crystal as relaxed in LAK", "program": "VASP 6.6.1", "run_in": "LAK", "by_quantity": ["Debye temperature, longitudinal speed of sound, transverse speed of sound: LAK, from the elastic constants"], "in_general": "The elastic constants, from strained cells in the ground state's own method, give the speeds and the Debye temperature. Cahill's model gives the conductivity of a glass, and Slack's formula a rough one for the crystal, with no scattering calculated and the anharmonicity guessed from Poisson's ratio. In our test on 51 measured crystals, with r²SCAN's elastic constants, Slack's was typically off by a factor of 2.6, either way. The ground state's own program gives the stresses. Our own scripts fit the elastic constants to them, and apply the published formulas."}, "structure": {"cell": {"a": 2.991, "c": 3.112}, "sites": [["Cr", "1a", 0, 0, 0], ["B", "2d", "1/3", "2/3", 0.5]], "relaxed_in": "LAK", "starting_structure": "a measured one from the Crystallography Open Database"}, "values": {"longitudinal_sound_speed_of_a_polycrystal_in_km/s": 10.2, "shear_sound_speed_of_a_polycrystal_in_km/s": 6.5, "Debye_mean_of_the_sound_speeds_in_km/s": 7.09, "highest_sound_speed_in_any_direction_in_km/s": 11.28, "lowest_sound_speed_in_any_direction_in_km/s": 5.89, "acoustic_impedance_of_a_polycrystal_in_MRayl": 51.8, "Debye_temperature_from_the_elastic_constants_in_K": 1054, "least_lattice_thermal_conductivity_at_300_K_by_Cahill's_model_in_W/(m_K)": 1.86, "lattice_thermal_conductivity_at_300_K_by_Slack's_formula_in_W/(m_K)": null}, "notes_on_the_results": {"notes": ["Sound, from the elastic constants by VASP's LAK: in a polycrystal 10.20 km/s lengthwise and 6.50 in shear, from a bulk modulus of 242 GPa, a shear modulus of 214 GPa and a density of 5.07 g/cm³. Its acoustic impedance is 51.8 MRayl.", "The three waves' speeds in km/s are 11.28, 7.27 and 5.89 along a; 8.97, 5.89 and 5.89 along c. Over all directions they range from 5.89 to 11.28.", "Debye temperature: 1054 K, from a mean speed of 7.09 km/s, which is over the single crystal's directions and weights the slowest waves most.", "Cahill's model gives 1.86 W/(m K) at 300 K for the conductivity that its lattice would have as a glass, which is roughly the least that it could have.", "In LAK it is a metal, whose electrons carry and scatter heat, so Slack's estimate is left out."]}, "run_times": {"this_calculation": ["The learned potential PET-OMat, finite-difference Hessian to precondition DFT's relaxation, 5 runs (3 atoms): 1 to 12 s each on 4 vCPUs, summing to 24 s.", "VASP, LAK relaxation in a fixed cell for the elastic constants, 3 runs (3 atoms, 15,000 k-points, spin-polarised, 1 step): 1.7 to 2.0 min each on 16 vCPUs (Intel Xeon), summing to 5.5 min.", "VASP, LAK relaxation in a fixed cell for the elastic constants, 2 runs (3 atoms, 15,000 k-points, spin-polarised, 2 steps): 17 to 22 min each on 32 vCPUs.", "Together these used 23 vCPU-hours."]}}